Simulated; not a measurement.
{"formula": "MgRh2Ga", "space_group": "Fm-3m", "property": "optical response and colour of a metal", "method": {"name": "r²SCAN", "program": "dft", "known_error": "In our tests on 21 metals, its reflectance near 633 nm missed the measured one by 4 percentage points in the median, but by 19 to 28 in copper, TiN and AuAl₂, and in an earlier test by 38 in VN."}, "notes": ["The spectrum is that of independent particles, without local fields or spin–orbit coupling. The free electrons' damping isn't calculated, but taken as 0.1 eV. The transitions between bands are smeared by 0.1 eV, and their lifetimes, which would smooth peaks and dips, are left out.", "A reflectance is a flat surface's at normal incidence, and the colour is that of its mirror reflection in daylight. They and ε are means over polarisations. The film is free-standing and has that mean ε, and the sunlight is AM1.5G. The sphere is far smaller than the wavelength, and a value for a range is a mean over photon energy. The dip is the lowest clear local minimum from 390 to 750 nm, and its place is only rough.", "The lowest plasmon is taken as the first energy at which ε₁ rises through zero with an ε₂ under 2, or under 5 if that zero is sharp. The strongest peak of energy loss can lie far higher. Over 8 eV ε₁ often grazes zero, so the plasmon can be many eV wide, and another zero could have counted. Its energy hasn't been tested against measurement."], "structure": {"cell": {"a": 6.055}, "sites": [["Mg", "4a", 0, 0, 0], ["Rh", "8c", 0.25, 0.25, 0.25], ["Ga", "4b", 0.5, 0.5, 0.5]], "relaxed_in": "r²SCAN", "starting_structure": "a calculated one from the Open Quantum Materials Database"}, "values": {"unscreened_plasma_energy_of_free_electrons_eV": 6.04, "lowest_plasmon_eV": 18.7, "interband_onset_eV": null, "reflectance_percent": {"450 nm": 44, "550 nm": 49, "633 nm": 51, "650 nm": 52}, "permittivity_at_633_nm": {"ε1": -1.4, "ε2": 16}, "dip_in_reflectance": {"wavelength_nm": 440, "reflectance_percent": 42}, "interband_ε2": {"0.5 eV": 14, "0.75 eV": 15, "1 eV": 15, "1.25 eV": 15, "1.5 eV": 15, "2 eV": 15, "3 eV": 12, "5 eV": 4.1}, "plasmonic_quality_−ε1/ε2_at_633_nm": 0.09, "colour_CIELAB": {"L*": 76, "a*": -1, "b*": 3, "C*": 3}, "sunlight_absorbed_by_an_opaque_piece_percent": 42, "daylight_through_a_10_nm_film_percent": 30, "absorption_of_a_small_sphere_in_water_um2_per_um3": {"400 to 700 nm": 19, "700 to 1350 nm": 7.7}, "mean_interband_ε2_from_800_to_2500_nm": 15}, "ground_state": {"method": "r²SCAN", "program": "dft", "energy_above_hull_meV_per_atom": 0, "magnetic_order": "none"}, "notes_on_the_results": {"notes": ["The mean ε₁ first rises through zero at 2.80 eV, but with an ε₂ of 9.9 that is too damped to count as a plasmon. The lowest zero that is sharp, or has little loss, is the plasmon at 18.70 eV.", "Up to 8 eV, the mean ε₂ of the transitions between bands has local peaks of 16 at 1.7 eV and 9.9 at 5.3 eV. It is already over 1 at 0.3 eV, the lowest energy that is looked at, so no onset is given. A clear window, in which it stays under 1 just above the plasmon, is looked for only where the plasmon lies under 5 eV.", "Between 0.5 and 5 eV, a small sphere of it in water absorbs with its most prominent peak at 4.44 eV, where its cross-section for each volume is 68 μm² per μm³ and ε is −0.48 + 5.3i. The sphere's plasmon needs ε₁ near −3.5 and a small ε₂."]}, "run_times": {"this_property": ["r²SCAN single point with independent-particle optics (4 atoms, 10×10×10 k-mesh, 28 empty bands, k·p interpolation between the k-points): 95 s on 4 vCPUs (AMD EPYC)."]}}